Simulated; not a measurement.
{"material": "Hf0.5Zr0.5O2 with Sc on 6.25% of the cation sites and compensating vacancies on 1.56% of the O sites, as a (001) film at -1% biaxial strain", "series": ["Hf0.5Zr0.5O2 with 2 X on cation sites and 1 anion vacancy, in a cell of 32 formula units, as a (001) film at -1% strain: the element X changes", "Hf0.5Zr0.5O2 with 2 Sc on cation sites and 1 anion vacancy, in a cell of 32 formula units, as a (001) film: the strain changes", "Fluorite oxides with 2 Sc on cation sites and 1 anion vacancy, in a cell of 32 formula units, as a (001) film at -1% strain: the host changes"], "method": "Plane-wave PAW DFT in our DFT code, with static nuclei, in a neutral periodic cell of 32 formula units, Hf15Zr15Sc2O63. Structures were searched with the learned potential PET-MAD, which also proposed the steps, and relaxed on r²SCAN+rVV10's forces at the k-point (¼, ¼, ¼). Values in r²SCAN, PBEsol and LDA are each relaxed again in that functional, on its own lattice, and HSE06's are single points on the r²SCAN+rVV10 structures. Energies, gaps and charges are taken on four k-points that include Γ, after a search for lower electronic states, which also tries spin in the main method, and in the others if the gap is narrow. A gap is between the last filled and the first empty level there, a defect's included. The smooth cutoff is centred at 570 eV, or 510 eV in HSE06. The film is a bulk cell with no surfaces, whose plane is held at this strain from the same composition's stress-free polar phase (positive is tensile). It can stretch and shear out of that plane. The polar phase's long axis is a, its polar and spacer layers alternate along b, and its polar axis is c. Space groups are those of the pure oxides. The starting state was tested for a plateau by relaxing its atoms further, towards 0.001 eV/Å, and then its cell if they moved, and any fall of over 0.5 meV per formula unit was kept. The reversed states and any minimum on a route weren't tested so. The cations are in one fixed quasi-random arrangement. Coordinations are Hoppe's effective ones, with their weighted bond lengths. The dopants' and vacancies' sites aren't searched again in the reversed state, so it can differ in energy. Uniform reversal is a climbing elastic band on which the rows of anions along c are held in step, as is the ions' net shift along a and b. The atoms are otherwise free. A barrier is its top over the starting state. That top wasn't tested for a second unstable direction, so a lower way may lie beside it. The polarisation is half the charge that a reversal moves along c, by Berry phases. Those phases, and the images' and the reversed state's energies, are at (¼, ¼, ¼). The steepest slope is the field along c at which the band's own path would run downhill throughout. Nothing is relaxed in a field, so it only estimates the intrinsic coercive field. Real films switch by nuclei and moving walls, at lower fields. The free path holds no atoms, and its barrier depends on the cell's size. It was searched with PET-MAD, on which its way between the saddles rests. The other methods have only the saddle that is highest in the main one.", "known_errors": ["The checks against measurements give mean differences, for r²SCAN+rVV10 unless another method is named. Our marks were set beforehand. A value's is in brackets, and changes between compositions or stresses have to be within 50% of their size, with 80% going the right way.", "The polarisation by the tetragonal route, against spontaneous ones inferred from Y-doped HfO2 films: 12% off on 3 values (mark 20%). This met our marks.", "That polarisation, against √3 times the remanent one of (111) HfO2 films with Ce, Y or Zr: 2.1 times as large on 5 values (mark 20%); the changes are 46% off; 2 of 2 go the right way. This missed our marks. A remanent value counts only the part of a film that is polar and switches.", "The steepest slope of a uniform reversal's energy against its polarisation, on the route where it's least, against the coercive fields along c of (111) HfO2 films with Ce, Y or Zr: 7.7 times as large on 5 values (mark 50%). This missed our marks. Films switch by nuclei and moving walls.", "Barriers have no measured values. Other dopants weren't checked, nor the effects of vacancies or strain.", "VASP's r²SCAN+rVV10 differs by 4% on 22 barriers (of 74 meV per formula unit on average).", "In undoped crystals, on 24 barriers (of 106 meV per formula unit on average), the differences from the RPA are 5% for r²SCAN+rVV10, 7% for r²SCAN, 5% for PBEsol, 9% for LDA and 12% for HSE06.", "The free path is searched twice, the second time harder, and the lower sound one is kept. ", "Our DFT code warns that the Berry phases' mesh is coarse, but 2×2×4 k-points changed 15 polarisations by 0.3% at most.", "Another quasi-random arrangement of the dopants changed 48 uniform barriers by 11% on average, and 37 meV per formula unit at most."], "doubts": ["Some of these results are doubtful; see the notes after them."], "starting_state": {"r²SCAN+rVV10": {"a_b_c_A": [5.189, 4.99, 5.107], "angles_deg": [89.8, 89.8, 90.0], "volume_per_cation_site_A3": 33.05, "by_element": {"Sc": {"coordination": 6.3, "bond_A": 2.128, "bader_charge_e": 2.11}, "Hf": {"coordination": 6.7, "bond_A": 2.121, "bader_charge_e": 2.72}, "Zr": {"coordination": 6.7, "bond_A": 2.134, "bader_charge_e": 2.69}, "O": {"coordination": 3.4, "bond_A": 2.126, "bader_charge_e": -1.35}}, "mean_anion_shifts_from_fluorite_A": {"tetragonal_along_a": 0.333, "polar_along_c": 0.279, "antipolar_along_c": 0.276}, "mean_stress_in_the_plane_GPa": -4.8}, "gap_eV": {"r²SCAN+rVV10": 3.89, "HSE06": 5.03}}, "uniform_reversal": {"by the tetragonal structure": {"motion": "The threefold oxygens go back through their fluorite sites, and the same layers end polar.", "barrier_meV_per_formula_unit": {"r²SCAN+rVV10": 48.1, "r²SCAN": 49.0, "PBEsol": 45.6, "LDA": 41.3, "HSE06": 45.6}, "polarisation_uC_per_cm2": {"r²SCAN+rVV10": 52.9, "r²SCAN": 51.5, "PBEsol": 53.5, "LDA": 55.0}, "steepest_slope_as_a_field_there_and_back_MV_per_cm": {"r²SCAN+rVV10": [11.7, 11.0], "r²SCAN": [11.6, 11.0], "PBEsol": [11.1, 10.5], "LDA": [11.0, 10.6]}, "reversed_state's_energy_meV_per_formula_unit": {"r²SCAN+rVV10": 6.4, "r²SCAN": 6.6, "PBEsol": 5.9, "LDA": 5.9}, "r²SCAN+rVV10": {"tetragonal_minimum": "yes", "anions'_mean_travel_against_the_cations_A": 0.556, "effective_charge_of_an_anion_over_that_travel_e": -2.0, "images": {"charge_switched_uC_per_cm2": [0.0, 6.6, 13.5, 21.1, 29.9, 39.5, 51.5, 65.1, 76.8, 84.9, 92.3, 99.2, 105.9], "energy_meV_per_formula_unit": [0.0, 7.0, 23.0, 38.7, 45.1, 40.1, 34.0, 41.3, 48.0, 42.7, 29.0, 13.7, 6.4], "largest_force_left_eV_per_A": 0.04}}, "top": {"r²SCAN+rVV10": {"a_b_c_A": [5.189, 4.99, 5.103], "angles_deg": [90.5, 90.5, 90.0], "volume_per_cation_site_A3": 33.03, "by_element": {"Sc": {"coordination": 6.1, "bond_A": 2.125, "bader_charge_e": 2.12}, "Hf": {"coordination": 6.5, "bond_A": 2.12, "bader_charge_e": 2.73}, "Zr": {"coordination": 6.4, "bond_A": 2.132, "bader_charge_e": 2.69}, "O": {"coordination": 3.3, "bond_A": 2.126, "bader_charge_e": -1.36}}, "mean_anion_shifts_from_fluorite_A": {"tetragonal_along_a": 0.274, "polar_along_c": -0.117, "antipolar_along_c": -0.092}, "mean_stress_in_the_plane_GPa": -4.6}, "gap_eV": {"r²SCAN+rVV10": 4.36, "HSE06": 5.5}}}, "with the layers changing roles": {"motion": "The spacer layers turn polar as the polar ones turn into spacers. Halfway is the Pbcn structure, or the tetragonal one where the antipolar shift vanishes.", "barrier_meV_per_formula_unit": {"r²SCAN+rVV10": 55.7, "r²SCAN": 55.4, "PBEsol": 52.5, "LDA": 49.4, "HSE06": 52.1}, "polarisation_uC_per_cm2": {"r²SCAN+rVV10": 52.8, "r²SCAN": 51.2, "PBEsol": 53.2, "LDA": 54.8}, "steepest_slope_as_a_field_there_and_back_MV_per_cm": {"r²SCAN+rVV10": [11.7, 11.2], "r²SCAN": [11.8, 11.1], "PBEsol": [11.4, 10.4], "LDA": [10.6, 10.0]}, "reversed_state's_energy_meV_per_formula_unit": {"r²SCAN+rVV10": 15.7, "r²SCAN": 15.2, "PBEsol": 15.9, "LDA": 17.1}, "antipolar_shift_near_halfway_A": {"r²SCAN+rVV10": 0.01, "r²SCAN": 0.01, "PBEsol": 0.01, "LDA": 0.01}, "r²SCAN+rVV10": {"anions'_mean_travel_against_the_cations_A": 0.553, "effective_charge_of_an_anion_over_that_travel_e": -2.0, "images": {"charge_switched_uC_per_cm2": [0.0, 9.5, 18.8, 30.2, 35.3, 42.2, 48.0, 59.1, 68.6, 78.2, 86.9, 95.9, 105.5], "energy_meV_per_formula_unit": [0.0, 13.2, 34.7, 45.9, 44.5, 39.8, 36.4, 38.5, 49.0, 55.6, 48.7, 29.1, 15.7], "largest_force_left_eV_per_A": 0.04}}, "top": {"r²SCAN+rVV10": {"a_b_c_A": [5.189, 4.99, 5.106], "angles_deg": [90.4, 90.8, 90.0], "volume_per_cation_site_A3": 33.04, "by_element": {"Sc": {"coordination": 6.0, "bond_A": 2.119, "bader_charge_e": 2.12}, "Hf": {"coordination": 6.4, "bond_A": 2.115, "bader_charge_e": 2.73}, "Zr": {"coordination": 6.5, "bond_A": 2.133, "bader_charge_e": 2.69}, "O": {"coordination": 3.3, "bond_A": 2.124, "bader_charge_e": -1.36}}, "mean_anion_shifts_from_fluorite_A": {"tetragonal_along_a": 0.279, "polar_along_c": -0.123, "antipolar_along_c": 0.104}, "mean_stress_in_the_plane_GPa": -5.1}, "gap_eV": {"r²SCAN+rVV10": 4.29, "HSE06": 5.43}}}, "across the cation planes": {"motion": "The threefold oxygens go on through a plane of cations, by the Pbcm structure. That moves charge the opposite way to the other two routes.", "barrier_meV_per_formula_unit": {"r²SCAN+rVV10": 148.1, "r²SCAN": 157.4, "PBEsol": 147.4, "LDA": 145.0, "HSE06": 173.0}, "polarisation_uC_per_cm2": {"r²SCAN+rVV10": 66.3, "r²SCAN": 67.1, "PBEsol": 66.1, "LDA": 66.6}, "steepest_slope_as_a_field_there_and_back_MV_per_cm": {"r²SCAN+rVV10": [17.7, 17.5], "r²SCAN": [18.0, 18.1], "PBEsol": [18.1, 18.3], "LDA": [20.0, 19.3]}, "reversed_state's_energy_meV_per_formula_unit": {"r²SCAN+rVV10": 2.5, "r²SCAN": 2.5, "PBEsol": 2.2, "LDA": 2.2}, "r²SCAN+rVV10": {"anions'_mean_travel_against_the_cations_A": 0.698, "effective_charge_of_an_anion_over_that_travel_e": -1.99, "images": {"charge_switched_uC_per_cm2": [0.0, 7.9, 18.6, 31.9, 48.6, 68.1, 85.5, 100.8, 114.1, 124.6, 132.6], "energy_meV_per_formula_unit": [0.0, 9.2, 42.6, 89.6, 131.7, 148.1, 132.6, 89.5, 42.1, 11.7, 2.5], "largest_force_left_eV_per_A": 0.04}}, "top": {"r²SCAN+rVV10": {"a_b_c_A": [5.189, 4.99, 5.039], "angles_deg": [90.1, 89.9, 90.0], "volume_per_cation_site_A3": 32.62, "by_element": {"Sc": {"coordination": 5.5, "bond_A": 2.085, "bader_charge_e": 2.1}, "Hf": {"coordination": 6.2, "bond_A": 2.107, "bader_charge_e": 2.71}, "Zr": {"coordination": 6.2, "bond_A": 2.125, "bader_charge_e": 2.67}, "O": {"coordination": 3.1, "bond_A": 2.104, "bader_charge_e": -1.35}}, "mean_anion_shifts_from_fluorite_A": {"tetragonal_along_a": 0.359, "polar_along_c": 0.629, "antipolar_along_c": 0.629}, "mean_stress_in_the_plane_GPa": -3.0}, "gap_eV": {"r²SCAN+rVV10": 3.77, "HSE06": 4.9}}}}, "easiest_uniform_route": {"r²SCAN+rVV10": "by the tetragonal structure", "r²SCAN": "by the tetragonal structure", "PBEsol": "by the tetragonal structure", "LDA": "by the tetragonal structure", "HSE06": "by the tetragonal structure"}, "lowest_free_path_found": {"search": "PET-MAD relaxed 14 paths, towards 3 reversed states. The one that was kept, by its r²SCAN+rVV10 top, began as the route across the cation planes, taken by single rows of oxygen. It has 7 high summits in PET-MAD, of which r²SCAN+rVV10 refined 1.", "barrier_meV_per_formula_unit": {"r²SCAN+rVV10": 31.4, "r²SCAN": 30.7, "PBEsol": 28.8, "LDA": 32.1, "HSE06": 32.8}, "PET-MAD": {"deepest_well_on_the_way_under_both_polar_states_meV_per_formula_unit": 44}, "r²SCAN+rVV10": {"barrier_eV_per_cell": 1.0, "barrier_over_the_lowest_uniform_one": 0.65, "rows_of_oxygen_at_the_top": {"under a fifth of the way": 0, "on their way": 3, "over four fifths of the way": 5}}, "top": {"r²SCAN+rVV10": {"a_b_c_A": [5.189, 4.99, 5.128], "angles_deg": [92.7, 90.1, 90.0], "volume_per_cation_site_A3": 33.15, "by_element": {"Sc": {"coordination": 6.4, "bond_A": 2.129, "bader_charge_e": 2.11}, "Hf": {"coordination": 6.5, "bond_A": 2.114, "bader_charge_e": 2.72}, "Zr": {"coordination": 6.6, "bond_A": 2.133, "bader_charge_e": 2.68}, "O": {"coordination": 3.4, "bond_A": 2.121, "bader_charge_e": -1.35}}, "mean_anion_shifts_from_fluorite_A": {"tetragonal_along_a": 0.29, "polar_along_c": 0.864, "antipolar_along_c": 0.862}, "mean_stress_in_the_plane_GPa": -4.3}, "gap_eV": {"r²SCAN+rVV10": 4.1, "HSE06": 5.27}}}, "changes": {"from": "Hf0.5Zr0.5O2 with Sc on 6.25% of the cation sites and compensating vacancies on 1.56% of the O sites, as a (001) film at 0% biaxial strain", "the barrier to uniform reversal by the tetragonal structure, in meV per formula unit": {"r²SCAN+rVV10": -0.8, "r²SCAN": -1.5, "PBEsol": -1.7, "LDA": -3.1, "HSE06": -1.7, "methods_agree_on_the_sign": "too close to tell"}, "the barrier to uniform reversal with the layers changing roles, in meV per formula unit": {"r²SCAN+rVV10": 1.6, "LDA": -1.1, "HSE06": 1.3, "methods_agree_on_the_sign": "too close to tell among these, but there is no value in r²SCAN and PBEsol", "note": "The other case's record lists a doubt on this."}, "the barrier to uniform reversal across the cation planes, in meV per formula unit": {"r²SCAN+rVV10": -3.6, "r²SCAN": -5.0, "PBEsol": -5.1, "LDA": -5.2, "HSE06": -6.6, "methods_agree_on_the_sign": "yes"}, "the barrier on the lowest free path found, in meV per formula unit": {"r²SCAN+rVV10": -1.5, "r²SCAN": -1.8, "PBEsol": -1.1, "LDA": -0.5, "HSE06": -1.5, "methods_agree_on_the_sign": "too close to tell", "note": "The other case's record lists a doubt on this."}, "the polarisation that reverses by the tetragonal structure, in μC/cm²": {"r²SCAN+rVV10": 2.8, "r²SCAN": 3.1, "PBEsol": 2.8, "LDA": 2.4, "methods_agree_on_the_sign": "yes"}, "the polarisation that reverses across the cation planes, in μC/cm²": {"r²SCAN+rVV10": -0.6, "r²SCAN": -0.8, "PBEsol": -0.5, "LDA": 0.0, "methods_agree_on_the_sign": "too close to tell"}}, "r²SCAN+rVV10_structure_at_the_top_by_the_tetragonal_structure": {"cell_A": [[10.377, 0.0, 0.0], [0.0, 9.979, 0.0], [-0.085, -0.081, 10.206]], "fractional_positions": {"Sc": "0.9892 0.0066 0.0317; 0.2492 0.5146 0.2882", "Hf": "0.9929 0.0066 0.5268; 0.0037 0.2486 0.7778; 0.9939 0.5021 0.5236; 0.0109 0.7524 0.2714; 0.2377 0.2474 0.5265; 0.2389 0.7424 0.5276; 0.5108 0.2439 0.2826; 0.5017 0.2499 0.7770; 0.5096 0.5107 0.0141; 0.4924 0.5030 0.5203; 0.5054 0.7430 0.2732; 0.7606 0.0061 0.7776; 0.7380 0.2459 0.0297; 0.7412 0.2441 0.5310; 0.7447 0.7542 0.0262", "Zr": "0.0118 0.2505 0.2724; 0.9953 0.5067 0.0300; 0.0061 0.7506 0.7792; 0.2553 0.0037 0.2747; 0.2533 0.9959 0.7696; 0.2341 0.2325 0.0115; 0.2562 0.5037 0.7772; 0.2433 0.7445 0.0279; 0.4939 0.0045 0.0243; 0.4920 0.0042 0.5261; 0.5059 0.7523 0.7685; 0.7608 0.0042 0.2784; 0.7569 0.5033 0.2769; 0.7602 0.5079 0.7749; 0.7461 0.7474 0.5240", "O": "0.1408 0.1185 0.1481; 0.1051 0.1179 0.3969; 0.1418 0.1157 0.6459; 0.1041 0.1152 0.8977; 0.1139 0.3693 0.1305; 0.1578 0.3674 0.3879; 0.0851 0.3586 0.6288; 0.1571 0.3577 0.8730; 0.1433 0.6223 0.1515; 0.1037 0.6224 0.4010; 0.1444 0.6131 0.6483; 0.1074 0.6135 0.8989; 0.0940 0.8660 0.1310; 0.1653 0.8634 0.3818; 0.0917 0.8634 0.6305; 0.1653 0.8533 0.8759; 0.3889 0.1534 0.1431; 0.3562 0.1382 0.3992; 0.3923 0.1315 0.6498; 0.3533 0.1240 0.8933; 0.4087 0.3944 0.3643; 0.3412 0.3836 0.6341; 0.3992 0.3748 0.9079; 0.3946 0.6074 0.1499; 0.3580 0.6425 0.4024; 0.3940 0.6277 0.6493; 0.3615 0.6287 0.8996; 0.3431 0.8885 0.1288; 0.4175 0.8962 0.3702; 0.3448 0.8817 0.6277; 0.4109 0.8860 0.8787; 0.6403 0.1160 0.1519; 0.6092 0.1142 0.4034; 0.6421 0.1199 0.6552; 0.6013 0.1282 0.9028; 0.5785 0.3629 0.1331; 0.6611 0.3589 0.3825; 0.5852 0.3611 0.6307; 0.6536 0.3759 0.8876; 0.6485 0.6176 0.1421; 0.6038 0.6120 0.3924; 0.6443 0.6156 0.6414; 0.6107 0.6279 0.8919; 0.5864 0.8576 0.1269; 0.6629 0.8553 0.3740; 0.5937 0.8643 0.6289; 0.6594 0.8747 0.8855; 0.8883 0.1405 0.1490; 0.8571 0.1355 0.4017; 0.8928 0.1353 0.6475; 0.8498 0.1458 0.8946; 0.8420 0.3904 0.1270; 0.9112 0.3907 0.3756; 0.8376 0.3903 0.6278; 0.9120 0.3960 0.8774; 0.8953 0.6364 0.1495; 0.8556 0.6326 0.3985; 0.8963 0.6339 0.6482; 0.8575 0.6404 0.8997; 0.8418 0.8898 0.1325; 0.9135 0.8893 0.3810; 0.8409 0.8921 0.6286; 0.9115 0.8961 0.8769"}}, "notes_on_the_results": {"doubts": ["In PET-MAD the free path passes through a structure 44 meV per formula unit below both polar states. The barrier that is given counts from the start, and the climb out of that structure is larger."]}, "run_times": ["tighter r²SCAN+rVV10 relaxations of the phases in our DFT code, 6 runs (95 atoms): 42 to 157 s each on 8 vCPUs (AMD EPYC, Intel Xeon).", "one route's r²SCAN+rVV10 relaxations and elastic bands in our DFT code, with starts and steps from PET-MAD, 3 runs (95 atoms): 676 to 1,658 s each on 8 vCPUs (AMD EPYC, Intel Xeon).", "a search for paths with PET-MAD, and its r²SCAN+rVV10 saddles in our DFT code, 2 runs (95 atoms): 897 to 2,369 s each on 16 vCPUs (Intel Xeon).", "r²SCAN+rVV10 single points in our DFT code, with a search for lower electronic states and Bader charges (95 atoms): 3,925 s on 8 vCPUs (Intel Xeon).", "the phases, bands and saddle relaxed again in r²SCAN, in our DFT code, with steps from PET-MAD (95 atoms): 2,764 s on 8 vCPUs (Intel Xeon).", "tighter r²SCAN relaxations of the phases in our DFT code (95 atoms): 231 s on 8 vCPUs (AMD EPYC).", "r²SCAN single points in our DFT code, with a search for lower electronic states (95 atoms): 630 s on 8 vCPUs (AMD EPYC).", "the phases, bands and saddle relaxed again in PBEsol, in our DFT code, with steps from PET-MAD (95 atoms): 1,774 s on 8 vCPUs (Intel Xeon).", "tighter PBEsol relaxations of the phases in our DFT code (95 atoms): 229 s on 8 vCPUs (Intel Xeon).", "PBEsol single points in our DFT code, with a search for lower electronic states (95 atoms): 256 s on 8 vCPUs (Intel Xeon).", "the phases, bands and saddle relaxed again in LDA, in our DFT code, with steps from PET-MAD (95 atoms): 2,207 s on 8 vCPUs (Intel Xeon).", "tighter LDA relaxations of the phases in our DFT code (95 atoms): 1,002 s on 8 vCPUs (Intel Xeon).", "LDA single points in our DFT code, with a search for lower electronic states (95 atoms): 457 s on 8 vCPUs (Intel Xeon).", "HSE06 single points in our DFT code, with a search for lower electronic states (95 atoms): 4,206 s on 16 vCPUs (Intel Xeon).", "r²SCAN+rVV10 single points in our DFT code, with a search for lower electronic states and Berry phases (95 atoms): 2,236 s on 16 vCPUs (AMD EPYC 9755).", "r²SCAN single points in our DFT code, with a search for lower electronic states and Berry phases (95 atoms): 5,417 s on 8 vCPUs (Intel Xeon).", "PBEsol single points in our DFT code, with a search for lower electronic states and Berry phases (95 atoms): 2,149 s on 8 vCPUs (Intel Xeon).", "LDA single points in our DFT code, with a search for lower electronic states and Berry phases (95 atoms): 877 s on 8 vCPUs (Intel Xeon)."]}